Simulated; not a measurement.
{"formula": "Ba3Si4", "space_group": "Immm", "property": "electric field gradients and quadrupole couplings", "method": {"name": "r²SCAN", "program": "dft", "known_error": "In our tests on 74 crystals, 83 quadrupole couplings of various elements lay typically 10% from the measured ones, and within 25% four times in five, though small ones can be far off."}, "notes": ["The gradients are for atoms at rest. Vzz is the tensor's principal value of largest size. A coupling is the size of eQVzz/h, for the isotope's tabulated quadrupole moment Q (Stone, IAEA, INDC(NDS)-0833, 2021). A site's number counts its element's sites in the structure's order."], "caution": "Some of these results are doubtful; see the notes after them.", "structure": {"cell": {"a": 4.091, "b": 5.096, "c": 19.181}, "sites": [["Ba", "2a", 0, 0, 0], ["Ba", "4j", 0.5, 0, 0.1833], ["Si", "4i", 0, 0, 0.4369], ["Si", "4j", 0.5, 0, 0.3696]], "relaxed_in": "r²SCAN", "starting_structure": "a calculated one from the Alexandria database"}, "values": {"sites": {"Ba1": {"Vzz_1e21_V_per_m2": -4.7, "asymmetry": 0.29, "Vzz_axis": "along b", "isotope": "137Ba", "quadrupole_coupling_size_MHz": 26.8, "highest_NQR_line_MHz": 13.6}, "Ba2": {"Vzz_1e21_V_per_m2": -1.78, "asymmetry": 0.94, "Vzz_axis": "along b", "isotope": "137Ba", "quadrupole_coupling_size_MHz": 10.2, "highest_NQR_line_MHz": 5.77}, "Si1": {"Vzz_1e21_V_per_m2": -3.18, "asymmetry": 0.14}, "Si2": {"Vzz_1e21_V_per_m2": 2.87, "asymmetry": 0.99}}}, "ground_state": {"method": "r²SCAN", "program": "dft", "energy_above_hull_meV_per_atom": 19, "magnetic_order": "none"}, "notes_on_the_results": {"notes": ["At Si1 and Si2, a coarser mesh of k-points may change the gradient by up to a quarter, or by 0.04 × 10²¹ V/m² where it is small.", "Where the asymmetry is near 1, Vzz's sign and axis say little.", "The remaining notes are on the crystal's structure and ground state.", "The crystal lies 19 meV per atom above another structure of this formula, one from the Materials Project in space group P4_2/mnm."]}, "run_times": {"this_property": ["r²SCAN single point with electric field gradients, 2 runs (7 atoms): 9 s (1,024 k-points) and 14 s (2,160 k-points) on 16 vCPUs (AMD EPYC)."]}}